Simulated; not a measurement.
{"material": "amorphous Ge₂₆Se₅₂S₂₂", "nominal_atomic_percent": {"Ge": 26.0, "S": 22.0, "Se": 52.0}, "how_its_cells_were_made": "A learned potential (a NEP) cooled 6 melts of about 100 atoms (starting temperature 1200 K) at 0.7 K/ps, under 0.3 GPa, and another, PET-MAD, annealed them. VASP, in r²SCAN+rVV10 without spin, then relaxed each glass's atoms and volume at 0 K. The melts were cooled under a load, which was chosen to bring six trial glasses near their measured densities. So fast a quench leaves more disorder than a real glass has, and the composition may really crystallise or unmix.", "cell": "Number 6 of 6. One cell's values scatter about the glass's.", "atoms_in_the_cell": {"Ge": 26, "S": 22, "Se": 52}, "structure": {"method": "A learned potential's quench, last relaxed in r²SCAN+rVV10 by our DFT code.", "cubic_cell_side_angstrom": 14.264, "positions_angstrom": {"Ge": [[3.51, 7.24, 6.44], [6.78, 2.51, 1.27], [13.66, 1.31, 1.1], [12.38, 0.93, 8.46], [11.53, 9.82, 6.96], [12.37, 7.37, 1.56], [1.23, 1.55, 12.95], [7.55, 10.3, 10.61], [0.38, 8.05, 7.37], [13.26, 9.75, 13.1], [7.6, 6.91, 11.53], [11.31, 10.37, 3.44], [0.45, 7.52, 10.85], [9.65, 2.37, 3.6], [5.2, 8.21, 12.29], [4.07, 9.24, 1.14], [8.32, 13.14, 10.9], [11.7, 6.85, 12.48], [4.0, 3.16, 0.35], [5.82, 11.34, 2.62], [4.08, 13.46, 6.76], [13.39, 12.3, 8.65], [12.57, 4.0, 3.16], [6.32, 8.11, 4.11], [12.12, 12.22, 1.11], [6.57, 13.86, 4.9]], "S": [[5.52, 10.84, 0.48], [10.12, 0.27, 10.99], [13.85, 8.86, 0.79], [4.26, 13.94, 8.97], [10.75, 3.47, 1.99], [8.69, 11.37, 12.23], [7.17, 8.11, 13.36], [2.43, 4.29, 1.43], [11.43, 9.03, 12.09], [5.92, 4.32, 0.25], [7.47, 2.86, 3.38], [12.71, 13.57, 6.95], [13.84, 6.31, 12.52], [13.29, 7.55, 9.1], [13.69, 2.71, 13.6], [7.37, 10.0, 3.55], [10.74, 5.58, 10.89], [6.51, 14.12, 11.85], [13.07, 11.94, 13.37], [2.41, 10.45, 2.04], [2.45, 8.62, 7.94], [5.51, 6.43, 10.94]], "Se": [[10.12, 3.3, 5.77], [1.17, 0.49, 10.76], [8.13, 6.58, 4.39], [10.77, 7.54, 7.19], [13.18, 14.04, 10.56], [1.35, 0.07, 0.54], [5.91, 4.56, 6.49], [8.51, 7.34, 6.63], [1.44, 11.77, 8.67], [13.28, 11.69, 3.11], [7.16, 1.9, 12.17], [7.01, 13.37, 2.63], [7.14, 4.18, 8.6], [11.53, 0.24, 0.97], [1.96, 12.35, 6.44], [10.59, 6.5, 0.26], [11.54, 8.04, 3.67], [10.15, 10.96, 1.45], [13.88, 5.6, 2.03], [11.63, 10.84, 9.15], [11.79, 4.88, 5.22], [14.0, 2.12, 3.31], [10.18, 11.03, 5.44], [5.2, 10.21, 10.99], [13.91, 2.38, 7.47], [8.67, 0.27, 5.87], [5.48, 8.49, 6.32], [5.03, 4.68, 3.83], [13.75, 9.89, 6.12], [6.94, 1.87, 8.63], [4.66, 0.98, 5.31], [2.9, 3.79, 3.54], [7.8, 11.97, 8.92], [5.76, 11.91, 6.02], [2.09, 7.34, 4.53], [4.56, 1.82, 9.01], [4.81, 1.18, 1.34], [3.26, 7.94, 13.56], [3.72, 11.05, 3.77], [3.17, 2.76, 12.39], [4.77, 7.36, 2.49], [0.81, 9.77, 11.54], [2.24, 6.11, 10.1], [8.51, 1.74, 14.1], [13.61, 4.39, 8.6], [1.06, 4.11, 10.27], [8.91, 4.97, 11.94], [8.67, 8.32, 9.93], [10.1, 0.06, 3.99], [10.15, 1.56, 9.17], [3.74, 5.0, 7.29], [0.54, 6.19, 5.9]]}}, "density": {"method": "The volume that VASP's r²SCAN+rVV10 gave after the learned potential's quench.", "known_error": "It was about 4% under the measured density in 32 chalcogenide glasses and films.", "g_per_cm3": 3.83}, "thermal_conductivity": {"method": "Calculated by the harmonic theory of Allen and Feldman, in r²SCAN+rVV10 without spin, by our plane-wave PAW DFT code. That relaxed the cell's atoms again at its volume, to 0.003 eV/Å, and found its force constants by perturbation theory, at 300 eV and Γ. They were interpolated to 4×4×4 wavevectors, with the long-ranged forces of the Born charges. A mode's diffusivity sums its couplings to the others by the heat flux, and we gave that sum's delta function a Gaussian's standard deviation of 0.47 meV, which is four spacings of the lower half of the modes. The modes have Bose–Einstein statistics, and the structure is frozen at every temperature. Anharmonicity, the long free paths of sound waves, any electrons' heat and a film's interfaces are left out.", "known_error": "It usually reads low, and it failed its check on changes. For about 35 chalcogenide glasses and films at room temperature, it gave a median of about 0.75 of the measured value, and 0.6 to 1.15 for eight in ten. Most bulk selenides read about 0.7, as did Ge₂Sb₂Te₅, the best-measured film, while one laboratory's films and two Te-rich glasses mostly read high. It followed the changes among bulk Ge–Ga–Se glasses, but among like tellurides it did worse than assuming none. Other temperatures are unchecked, and many such glasses soften or crystallise below 600 K.", "cautions": ["Some of these results are doubtful; see the notes after them."], "at_300_k_w_per_m_k": 0.154, "along_x_y_and_z_at_300_k_w_per_m_k": [0.156, 0.16, 0.145], "by_temperature_w_per_m_k": {"100 K": 0.137, "150 K": 0.146, "200 K": 0.15, "250 K": 0.152, "300 K": 0.154, "400 K": 0.155, "500 K": 0.156, "600 K": 0.156}, "notes_on_the_results": {"cautions": ["In this cell, some interpolated modes away from Γ are imaginary, and are left out."]}}, "dielectric_response": {"method": "Perturbation theory in r²SCAN+rVV10 by our DFT code, on one shifted k-point, with the ions' part from the harmonic modes at Γ. One soft mode can dominate that part in a cell.", "known_error": "These weren't checked against measurements, and defect levels in a quenched cell's gap can inflate them. In 99 chalcogenide cells the electronic constant was a median 6% above that of a method in VASP, and the static one 9%.", "electronic_dielectric_constant": 6.4, "static_dielectric_constant": 9.11, "mean_born_charges_e": {"Ge": 2.47, "S": -1.31, "Se": -0.68}}, "run_times": ["r²SCAN+rVV10 relaxation, perturbation theory with a field and Allen–Feldman sums in our DFT code (100 atoms): 910 s on 16 vCPUs (AMD EPYC)."]}